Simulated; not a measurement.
{"material": "A free film of tetragonal (P4₂/nmc) HfO2 with (001) faces, 6 layers of cations thick, at its crystal's own lattice, with 2 × (NH3 taken up) on each face of the cell", "series": ["A free film of tetragonal (P4₂/nmc) HfO2 with (001) faces, 6 layers of cations thick, at its crystal's own lattice, with both faces ended alike. What changes is the ending.", "A free film of HfO2 with faces that come from the fluorite cube's {100}, 6 layers of cations thick, at its crystal's own lattice, with 2 × (NH3 taken up) on each face of the cell. What changes is the phase and its face.", "A free film of tetragonal (P4₂/nmc) HfO2 with (001) faces, 6 layers of cations thick, at its crystal's own lattice, with n × (NH3 taken up) on each face of the cell. What changes is the number n.", "A free film of a compound in the phase tetragonal (P4₂/nmc) with (001) faces, 6 layers of cations thick, at its crystal's own lattice, with 2 × (NH3 taken up) on each face of the cell. What changes is the compound."], "method": "Plane-wave PAW DFT in VASP 6.6.1, with static nuclei and a 600 eV cutoff, on a neutral periodic film of Hf12O24H12N4 with 14 Å of vacuum and a dipole correction. It was cut from the crystal's r²SCAN+rVV10 structure (indexed on a cell of 3.565, 3.565 and 5.157 Å at 90.0°, 90.0° and 90.0°), with a face of 5.042 × 5.042 Å at 90.0°. Energies are on a 2×2 k-mesh that is shifted off Γ. Levels are on a 2×2 one with Γ, which can miss a band's edge, and so are HSE06's energies, as differences from r²SCAN+rVV10's. One-shot HSE06 is HSE06's energy and levels on r²SCAN+rVV10's orbitals, without self-consistency. There is no vibrational energy, substrate or electrode. The learned potential PET-MAD, with an electrostatic term of ours, relaxed 703 arrangements of a face on 1 cut of the crystal, with the inside held, and then 72 whole films. It also relaxed 5 starts made from the forms that like films take at another thickness or strain, in a smaller cell or in a like compound. With steps from PET-MAD, r²SCAN+rVV10 relaxed 6 structures, and this is the lowest that keeps the phase. The others ended -0.55, -0.83, -1.10, -1.28 and -1.30 eV from it. One that only DFT keeps may have little or no barrier against leaving its phase. No larger cell was searched, and no other phase unless this film or a like one fell into it. Every atom was free, with no symmetry. The other functionals' values are single points on that structure and on its crystal's. By our own marks, a film keeps its phase if at most a twentieth of its middle layers' bonds break, as few are new, and as vectors they lie within 0.3 Å of the crystal's on average, and keep 40% of the differences between their lengths. A bond that moves by over 1.2 Å counts as broken.", "known_errors": ["r²SCAN+rVV10's adsorption energies of water, with no vibrations, against 10 heats measured on oxides' powders: 39% off on average (our mark is 25%), and 10 are too large in size; the changes between them are 59% off (mark 50%), and 26 of 33 go the right way. This missed our marks.", "r²SCAN+rVV10's adsorption energies of water and ammonia, with no vibrations, against 6 from thermal desorption off single faces of TiO2 and MgO: 24% off on average (our mark is 25%), and 5 are too large in size; the changes between them are 40% off (mark 50%), and 6 of 6 go the right way. This met our marks.", "r²SCAN+rVV10's surface energies with water, against 7 measured on powders: 62% off on average (our mark is 25%), and 0 are too large in size; the changes between them are 92% off (mark 50%), and 13 of 17 go the right way. This missed our marks.", "The crystals' ionisation energies in HSE06, one-shot or self-consistent, against 9 from photoemission on oxides and GaN: 7% off on average (our mark is 10%), and 3 are too large in size; the changes between them are 71% off (mark 50%), and 24 of 27 go the right way. This missed our marks.", "A search with twice the effort, from another seed, found a lower form, by over 0.02 J/m², in 3 of 34 films with an ending or moved ions that keep their phase. The largest gain was 0.09 J/m², or 8% of their mean surface energy.", "The records give the forms so found, but a film with no such start may have missed as much.", "With hydrogen on the faces, the levels depend on which of several nearly tied arrangements is lowest. In 33 of our first 94 watered films with several forms, those within 0.1 eV of each other differed by over 0.5 eV in the vacuum's step, and by up to 1.9 eV, or 30% of an ionisation energy.", "In PBEsol, Quantum ESPRESSO's energies for each area differ from VASP's by 1.1% on average, in 82 of our bare films.", "On average over the 348 of our bare HfO2 films that had both, one-shot HSE06 differs from self-consistent HSE06 by 0.3% in the energy for each area, +0.05 eV (+0.6%) in the ionisation energy and +0.13 eV (+2.5%) in the gap.", "Another code, our DFT code, with its own PAW files, puts the polar, antipolar and tetragonal crystals' r²SCAN+rVV10 energies over the monoclinic's within 2.1 meV per cation of VASP's, and within 3.5%."], "doubts": ["Some of these results are doubtful; see the notes after them."], "thickness_at_the_crystal's_density_nm": 1.55, "r²SCAN+rVV10_phase": "Of the 48 bonds that its middle has as cut, it has broken 0, and it has made 0 new. As vectors they lie 0.04 Å from the crystal's, and have 112% of the differences between their lengths. The coordination there is 6.5. So it keeps its phase. It is only metastable, as another film that was found lies 1.30 eV a cell (108 meV per cation) lower in r²SCAN+rVV10, at the same lattice. Of the 48 bonds that that one's middle has as cut, it has broken 6, and it has made 0 new. As vectors they lie 0.60 Å from the crystal's, and have 165% of the differences between their lengths. The coordination there is 6.6. So it has left its phase, as it was cut. Of the compound's crystals that we calculated, each turned and strained to fit, the nearest to its middle is monoclinic (P2₁/c), with the atoms a root-mean-square 0.13 Å off, and the next is non-polar orthorhombic (Pbcn), at 0.35 Å.", "energies": {"about": "The film's energy over that of its crystal and the gases, for the area of its two faces, so it's their mean. The cell takes up 4 NH3, as free molecules at 0 K.", "surface_energy_J_per_m2": {"r²SCAN+rVV10": 0.588, "r²SCAN": 0.557, "PBEsol": 0.448, "LDA": 0.195, "one-shot HSE06": 0.664, "HSE06": 0.655, "spread_as_percent_of_the_main_value": 80}, "the_compound's_usual_phase": "monoclinic (P2₁/c)", "the_film's_energy_over_that_phase's_crystal_and_the_gases_meV_per_cation": {"r²SCAN+rVV10": 283.3, "r²SCAN": 294.8, "PBEsol": 253.3, "LDA": 166.1, "one-shot HSE06": 331.1, "HSE06": 328.0}, "its_own_crystal's_part_of_that_meV_per_cation": {"r²SCAN+rVV10": 127.8, "r²SCAN": 147.5, "PBEsol": 134.8, "LDA": 114.6, "one-shot HSE06": 155.5, "HSE06": 154.7}, "coverage": "7.87 × (NH3 taken up) per nm²", "energy_of_the_change_from_the_bare_film_eV": {"for": "each (NH3 taken up)", "r²SCAN+rVV10": -0.941, "r²SCAN": -0.737, "PBEsol": -0.79, "LDA": -1.232, "one-shot HSE06": -0.53, "HSE06": -0.535, "methods_agree_on_the_sign": "yes"}}, "r²SCAN+rVV10_stress": {"about": "The film's stress beyond its crystal's, as the mean of its two faces. It's positive where a face would shrink, and x is along the cell's first axis.", "surface_stress_N_per_m": {"xx": -0.66, "yy": -0.65, "xy": -4.52}}, "levels_eV": {"the_top's_vacuum_over_the_bottom's": {"r²SCAN+rVV10": 0.01, "r²SCAN": 0.01, "PBEsol": 0.01, "LDA": 0.01, "HSE06": 0.01}, "about_the_edges": "Against the vacuum beside each face. The film's own edges are its last filled and first empty levels, wherever in the film they lie. The crystal's edges are those of the bulk, placed by the mean potential at the middle layers' cations, so they leave out surface states and confinement.", "the_film's_own_edges": {"r²SCAN+rVV10": {"top": {"ionisation_energy": 4.33, "electron_affinity": 0.55}, "bottom": {"ionisation_energy": 4.32, "electron_affinity": 0.55}, "gap": 3.78}, "one-shot HSE06": {"top": {"ionisation_energy": 5.09, "electron_affinity": 0.64}, "bottom": {"ionisation_energy": 5.08, "electron_affinity": 0.63}, "gap": 4.45}, "HSE06": {"top": {"ionisation_energy": 4.99, "electron_affinity": 0.64}, "bottom": {"ionisation_energy": 4.98, "electron_affinity": 0.63}, "gap": 4.35}}, "the_crystal's_edges": {"r²SCAN+rVV10": {"top": {"ionisation_energy": 4.64, "electron_affinity": -0.53}, "bottom": {"ionisation_energy": 4.63, "electron_affinity": -0.54}, "gap": 5.17}, "one-shot HSE06": {"top": {"ionisation_energy": 5.35, "electron_affinity": -1.0}, "bottom": {"ionisation_energy": 5.34, "electron_affinity": -1.01}, "gap": 6.35}, "HSE06": {"top": {"ionisation_energy": 5.29, "electron_affinity": -0.96}, "bottom": {"ionisation_energy": 5.28, "electron_affinity": -0.97}, "gap": 6.25}}, "change_in_the_crystal's_ionisation_energy_from_the_bare_film_as_the_faces'_mean": {"r²SCAN+rVV10": -3.68, "one-shot HSE06": -3.67, "HSE06": -3.76, "methods_agree_on_the_sign": "yes"}}, "r²SCAN+rVV10_structure": {"about": "Coordinations are Hoppe's effective ones, with their weighted bond lengths. An anion's charge is Bader's, with its hydrogens'. A face's anions are those down to 1.2 Å under its outer layer of cations.", "space_group_within_0.05_A": "P1", "its_cut_leaves_two_like_faces": true, "the_crystal": {"coordination": 6.8, "bond_A": 2.143, "bader_charge_e": 2.67, "anions": ["8 O on 4 cations at 2.21 Å, -1.33 e"]}, "layers_of_cations_from_the_top": {"coordination": [5.6, 6.2, 6.5, 6.5, 6.2, 5.6], "bond_A": [2.102, 2.121, 2.131, 2.131, 2.12, 2.101], "bader_charge_e": [2.61, 2.66, 2.66, 2.66, 2.66, 2.61]}, "spacings_between_them_A": [2.589, 2.594, 2.589, 2.594, 2.589], "their_changes_from_the_crystal's_percent": [0.4, 0.6, 0.4, 0.6, 0.4], "each_face's_anions_and_any_foreign_ones_inside": {"top": ["2 NH3 on 1 cation at 2.41 Å, +0.02 e", "2 O on 2 cations at 2.05 Å, -1.30 e", "2 O on 4 cations at 2.22 Å, -1.33 e"], "bottom": ["2 NH3 on 1 cation at 2.41 Å, +0.02 e", "2 O on 2 cations at 2.05 Å, -1.30 e", "2 O on 4 cations at 2.22 Å, -1.33 e"]}, "cell_A": [[5.042, 0.0, 0.0], [0.0, 5.042, 0.0], [0.0, 0.0, 32.6]], "fractional_positions": {"H": "0.4030 0.4382 0.7847; 0.9030 0.9382 0.7846; 0.3586 0.1347 0.7647; 0.8586 0.6347 0.7647; 0.1198 0.3603 0.7605; 0.6197 0.8603 0.7605; 0.3547 0.6159 0.2396; 0.8547 0.1160 0.2396; 0.1301 0.8554 0.2350; 0.6301 0.3554 0.2350; 0.4345 0.8981 0.2154; 0.9344 0.3981 0.2153", "N": "0.3210 0.3322 0.7615; 0.8210 0.8323 0.7615; 0.3273 0.8173 0.2384; 0.8273 0.3174 0.2384", "O": "0.3102 0.8117 0.7274; 0.8102 0.3117 0.7273; 0.2541 0.2577 0.6692; 0.7541 0.7577 0.6691; 0.2494 0.7539 0.6497; 0.7495 0.2539 0.6497; 0.2473 0.2486 0.5883; 0.7473 0.7486 0.5883; 0.2467 0.7477 0.5708; 0.7467 0.2478 0.5708; 0.7476 0.7477 0.5085; 0.2475 0.2478 0.5085; 0.7473 0.2475 0.4916; 0.2473 0.7475 0.4916; 0.7439 0.7449 0.4292; 0.2440 0.2448 0.4292; 0.7442 0.2450 0.4117; 0.2439 0.7447 0.4117; 0.7485 0.7468 0.3503; 0.2486 0.2466 0.3503; 0.2523 0.7512 0.3309; 0.7523 0.2513 0.3309; 0.8062 0.8070 0.2727; 0.3061 0.3069 0.2727", "Hf": "0.5040 0.5030 0.6987; 0.0040 0.0030 0.6987; 0.5015 0.0027 0.6193; 0.0015 0.5027 0.6193; 0.4971 0.4982 0.5397; 0.9971 0.9982 0.5397; 0.4971 0.9981 0.4603; 0.9971 0.4981 0.4603; 0.9976 0.9985 0.3808; 0.4976 0.4985 0.3808; 0.4976 0.0010 0.3013; 0.9977 0.5010 0.3013"}}, "notes_on_the_results": {"doubts": ["The first empty level of the film lies so near the vacuum's that it may be a state of the vacuum.", "Any faces with which it leaves its phase are passed over, so its faces needn't be those that it has at other thicknesses.", "The bare film that its change counts from is only metastable, 0.19 J/m² over one that has left the phase, in r²SCAN+rVV10.", "No barrier towards the lower film was calculated, so this one may only rest on a shoulder on the way there."]}, "run_times": ["a crystal's r²SCAN+rVV10 relaxation in VASP, with steps from PET-MAD, 6 runs (12 atoms): 264 to 519 s each on 8 vCPUs (AMD EPYC).", "a search of the faces with the learned potential PET-MAD, 5 runs (36 to 52 atoms): 180 to 540 s each on 16 vCPUs (AMD EPYC, Intel Xeon).", "a film's r²SCAN+rVV10 relaxation in VASP, with steps from PET-MAD, 10 runs (36 to 52 atoms): 485 to 2,212 s each on 16 vCPUs (AMD EPYC, Intel Xeon).", "relaxations with the learned potential PET-MAD, 4 runs (36 to 52 atoms): 40 to 119 s each on 8 vCPUs (AMD EPYC, Intel Xeon).", "a film's single points in VASP, in r²SCAN+rVV10, r²SCAN, PBEsol and the LDA, with Bader's charges by critic2, 2 runs (36 to 52 atoms): 533 to 888 s each on 16 vCPUs (AMD EPYC).", "a film's one-shot HSE06 single point in VASP, after one in r²SCAN+rVV10, 2 runs (36 to 52 atoms): 317 to 485 s each on 16 vCPUs (AMD EPYC, Intel Xeon).", "a film's HSE06 single point in VASP, after one in r²SCAN+rVV10, 2 runs (36 to 52 atoms): 1,336 to 2,545 s each on 32 vCPUs (AMD EPYC, Intel Xeon).", "a crystal's single points in VASP, in r²SCAN+rVV10, r²SCAN, PBEsol and the LDA, with Bader's charges by critic2, 2 runs (12 atoms): 239 to 288 s each on 8 vCPUs (AMD EPYC).", "a crystal's one-shot HSE06 single point in VASP, after one in r²SCAN+rVV10, 3 runs (12 atoms): 135 to 173 s each on 8 vCPUs (AMD EPYC).", "a crystal's HSE06 single point in VASP, after one in r²SCAN+rVV10 (12 atoms): 555 s on 16 vCPUs (AMD EPYC).", "a crystal's HSE06 single point in VASP, after one in r²SCAN+rVV10, 2 runs (12 atoms): 583 to 947 s each on 32 vCPUs (AMD EPYC).", "a crystal's r²SCAN+rVV10 relaxation in VASP, with steps from PET-MAD, 3 runs (12 to 24 atoms): 415 to 482 s each on 16 vCPUs (AMD EPYC).", "a crystal's single points in VASP, in r²SCAN+rVV10, r²SCAN, PBEsol and the LDA, with Bader's charges by critic2 (12 atoms): 176 s on 16 vCPUs (AMD EPYC).", "a molecule's r²SCAN+rVV10 relaxation in VASP, and its single points in the other functionals (4 atoms): 344 s on 16 vCPUs (Intel Xeon)."]}